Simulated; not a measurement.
{"material": "amorphous Ho₀.₇Ge₀.₃O₁.₆₅ on 4H-SiC", "family": "amorphous insulators on GaN and silicon carbide", "design": {"channel": "4H-SiC", "host": "Ho", "guest": "Ge", "share": 0.3, "nitrogen": 0}, "what": "one periodic stack of amorphous Ho₀.₇Ge₀.₃O₁.₆₅ and 4H-SiC(0001), with two interfaces", "formula": "Ho26C120Ge11H24O73Si120", "method": "Quenched from the melt with the learned potential PET-MAD, and partly relaxed in r²SCAN (our DFT code) with the channel's inner planes held. The barriers use this stack's line-up, HSE06 edges for the channel, and dielectric-dependent PBE0 edges for the vibrating glass. The channel is two mirrored halves, whose backs are capped with hydrogen and face each other across a gap.", "check_against_measurements": {"summary": "Barriers for holes were compared with 18 photoemission values from three groups, mostly of simple oxides on GaN. A change of insulator within one group's values was 0.63 eV off, against 1.03 eV for predicting no change, but among the metal oxides alone it was hardly better than predicting no change. Barriers for electrons failed the same check (1.6 eV off, no better than no change), and oxynitrides, the interface's own dipole and the other properties are unchecked.", "properties": {"barrier for holes": {"bar": "missed, with an error in a change of 0.63 eV, where 0.5 was allowed and predicting no change gives 1.03", "least_change_taken_as_resolved": "0.65 eV"}}, "failed": {"barrier for electrons": "an error in a change of 1.63 eV, against a bar of 0.50 and 1.60 for predicting no change"}}, "known_limit": "Against 12 measured cases on GaN and SiC, ten of this method's conduction edges were within about 0.8 eV, as often high as low. MgO's was about 3 eV too low, and that of an oxide of Al and Ti 1.5 eV too high. So a change in the barrier for electrons between insulators was no better than predicting none. Where our DFT code holds a lanthanide's 4f shell in the core, it uses pslibrary's PAW files with an added f projector. That projector was set by agreement with VASP, so a repeat in VASP isn't wholly independent.", "caveats": ["The learned potential treated Ho as Y. DFT has Ho with its 4f shell in the core, so the edges leave out any 4f levels.", "By our own rule, a cell is partly crystallised if its cations' strongest Bragg peak is over half a perfect crystal's. Glassy ones have 0.15 to 0.4 of it, and some lie between.", "The hybrid's gaps of these glasses can miss those of real films by about 2 eV either way. Silica's is 9.9 eV against a measured 8.9 (Afanas'ev and Stesmans, 2000), and MgO's barriers on GaN are 2.3 eV for holes and 0.1 for electrons, against a measured 1.2 and 2.8 (Supardan and colleagues, 2019)."], "quench_ps": 13.8, "partly_crystallised": false, "strongest_bragg_peak_of_the_cations": 0.292, "barriers_ev": {"electrons": null, "holes": null}, "r2scan_gap_at_one_k_point_ev": 0.036, "largest_force_left_ev_angstrom": 0.139, "structure_from_learned_potential": {"lattice_angstrom": [[9.228, 5.328, 0.0], [-9.228, 5.328, 0.0], [0.0, 0.0, 45.475]], "sites_fractional": [["Si", 0.0001, 0.5021, 0.6021], ["Si", 0.1725, 0.8375, 0.6041], ["Si", 0.0074, 0.0076, 0.6057], ["Si", 0.1703, 0.3382, 0.6034], ["Si", 0.3334, 0.6711, 0.6045], ["Si", 0.3399, 0.172, 0.6027], ["Si", 0.5011, 0.5029, 0.6022], ["Si", 0.6705, 0.8374, 0.6057], ["Si", 0.5048, 0.0034, 0.6033], ["Si", 0.6695, 0.3422, 0.5996], ["Si", 0.8353, 0.6682, 0.6026], ["Si", 0.8371, 0.1736, 0.6053], ["C", 0.1687, 0.6702, 0.589], ["C", 0.3376, 0.0026, 0.589], ["C", 0.1704, 0.17, 0.5894], ["C", 0.3359, 0.5057, 0.5895], ["C", 0.5036, 0.8355, 0.59], ["C", 0.5013, 0.3381, 0.5872], ["C", 0.6696, 0.6714, 0.5894], ["C", 0.8374, 0.0047, 0.5913], ["C", 0.6703, 0.1718, 0.5893], ["C", 0.8368, 0.5059, 0.5871], ["C", 0.0035, 0.8379, 0.5907], ["C", 0.0015, 0.3353, 0.5889], ["Si", 0.1673, 0.6675, 0.5477], ["Si", 0.3339, 1.0, 0.5477], ["Si", 0.1667, 0.1668, 0.548], ["Si", 0.3335, 0.5012, 0.5478], ["Si", 0.5006, 0.8333, 0.5482], ["Si", 0.4996, 0.334, 0.5467], ["Si", 0.6671, 0.6679, 0.5478], ["Si", 0.8342, 0.0009, 0.5487], ["Si", 0.6675, 0.1671, 0.5476], ["Si", 0.8342, 0.5014, 0.5466], ["Si", 0.0006, 0.8344, 0.5483], ["Si", 0.9998, 0.333, 0.5478], ["C", 0.1667, 0.5, 0.5335], ["C", 0.3333, 0.8333, 0.5335], ["C", 0.1667, 1.0, 0.5335], ["C", 0.3333, 0.3333, 0.5335], ["C", 0.5, 0.6667, 0.5335], ["C", 0.5, 0.1667, 0.5335], ["C", 0.6667, 0.5, 0.5335], ["C", 0.8333, 0.8333, 0.5335], ["C", 0.6667, 1.0, 0.5335], ["C", 0.8333, 0.3333, 0.5335], ["C", 0.0, 0.6667, 0.5335], ["C", 0.0, 0.1667, 0.5335], ["Si", 0.1667, 0.5, 0.4919], ["Si", 0.3333, 0.8333, 0.4919], ["Si", 0.1667, 1.0, 0.4919], ["Si", 0.3333, 0.3333, 0.4919], ["Si", 0.5, 0.6667, 0.4919], ["Si", 0.5, 0.1667, 0.4919], ["Si", 0.6667, 0.5, 0.4919], ["Si", 0.8333, 0.8333, 0.4919], ["Si", 0.6667, 1.0, 0.4919], ["Si", 0.8333, 0.3333, 0.4919], ["Si", 0.0, 0.6667, 0.4919], ["Si", 0.0, 0.1667, 0.4919], ["C", 0.1667, 0.6667, 0.478], ["C", 0.3333, 0.0, 0.478], ["C", 0.1667, 0.1667, 0.478], ["C", 0.3333, 0.5, 0.478], ["C", 0.5, 0.8333, 0.478], ["C", 0.5, 0.3333, 0.478], ["C", 0.6667, 0.6667, 0.478], ["C", 0.8333, 0.0, 0.478], ["C", 0.6667, 0.1667, 0.478], ["C", 0.8333, 0.5, 0.478], ["C", 0.0, 0.8333, 0.478], ["C", 0.0, 0.3333, 0.478], ["Si", 0.1667, 0.6667, 0.4365], ["Si", 0.3333, 0.0, 0.4365], ["Si", 0.1667, 0.1667, 0.4365], ["Si", 0.3333, 0.5, 0.4365], ["Si", 0.5, 0.8333, 0.4365], ["Si", 0.5, 0.3333, 0.4365], ["Si", 0.6667, 0.6667, 0.4365], ["Si", 0.8333, 0.0, 0.4365], ["Si", 0.6667, 0.1667, 0.4365], ["Si", 0.8333, 0.5, 0.4365], ["Si", 0.0, 0.8333, 0.4365], ["Si", 0.0, 0.3333, 0.4365], ["C", 1.0, 0.5, 0.4228], ["C", 0.1667, 0.8333, 0.4228], ["C", 0.0, 0.0, 0.4228], ["C", 0.1667, 0.3333, 0.4228], ["C", 0.3333, 0.6667, 0.4228], ["C", 0.3333, 0.1667, 0.4228], ["C", 0.5, 0.5, 0.4228], ["C", 0.6667, 0.8333, 0.4228], ["C", 0.5, 1.0, 0.4228], ["C", 0.6667, 0.3333, 0.4228], ["C", 0.8333, 0.6667, 0.4228], ["C", 0.8333, 0.1667, 0.4228], ["Si", 1.0, 0.5, 0.3812], ["Si", 0.1667, 0.8333, 0.3812], ["Si", 0.0, 0.0, 0.3812], ["Si", 0.1667, 0.3333, 0.3812], ["Si", 0.3333, 0.6667, 0.3812], ["Si", 0.3333, 0.1667, 0.3812], ["Si", 0.5, 0.5, 0.3812], ["Si", 0.6667, 0.8333, 0.3812], ["Si", 0.5, 1.0, 0.3812], ["Si", 0.6667, 0.3333, 0.3812], ["Si", 0.8333, 0.6667, 0.3812], ["Si", 0.8333, 0.1667, 0.3812], ["C", 0.1667, 0.6667, 0.3673], ["C", 0.3333, 0.0, 0.3673], ["C", 0.1667, 0.1667, 0.3673], ["C", 0.3333, 0.5, 0.3673], ["C", 0.5, 0.8333, 0.3673], ["C", 0.5, 0.3333, 0.3673], ["C", 0.6667, 0.6667, 0.3673], ["C", 0.8333, 0.0, 0.3673], ["C", 0.6667, 0.1667, 0.3673], ["C", 0.8333, 0.5, 0.3673], ["C", 0.0, 0.8333, 0.3673], ["C", 0.0, 0.3333, 0.3673], ["H", 0.1667, 0.6667, 0.3438], ["H", 0.3333, 0.0, 0.3438], ["H", 0.1667, 0.1667, 0.3438], ["H", 0.3333, 0.5, 0.3438], ["H", 0.5, 0.8333, 0.3438], ["H", 0.5, 0.3333, 0.3438], ["H", 0.6667, 0.6667, 0.3438], ["H", 0.8333, 0.0, 0.3438], ["H", 0.6667, 0.1667, 0.3438], ["H", 0.8333, 0.5, 0.3438], ["H", 0.0, 0.8333, 0.3438], ["H", 0.0, 0.3333, 0.3438], ["Si", 0.9974, 0.5021, 0.9978], ["Si", 0.162, 0.8338, 0.9992], ["Si", 0.0069, 0.0062, 0.0031], ["Si", 0.1674, 0.3372, 0.0], ["Si", 0.3319, 0.6735, 0.9984], ["Si", 0.333, 0.1687, 0.0], ["Si", 0.4993, 0.5053, 0.9988], ["Si", 0.6608, 0.8322, 0.0011], ["Si", 0.5038, 0.0054, 0.9982], ["Si", 0.6716, 0.3355, 0.9998], ["Si", 0.8322, 0.6741, 0.9992], ["Si", 0.8364, 0.1641, 0.9996], ["C", 0.1645, 0.6681, 0.0132], ["C", 0.3333, 0.002, 0.0128], ["C", 0.1717, 0.1742, 0.0152], ["C", 0.3329, 0.5054, 0.0129], ["C", 0.4966, 0.837, 0.014], ["C", 0.5013, 0.3361, 0.0126], ["C", 0.664, 0.6667, 0.0143], ["C", 0.8342, 0.9988, 0.0147], ["C", 0.6701, 0.1685, 0.0137], ["C", 0.8335, 0.5051, 0.0134], ["C", 0.0001, 0.836, 0.0148], ["C", 0.0004, 0.3357, 0.013], ["Si", 0.1663, 0.6667, 0.0546], ["Si", 0.3335, 0.0001, 0.0546], ["Si", 0.168, 0.1684, 0.056], ["Si", 0.3333, 0.5014, 0.0548], ["Si", 0.4988, 0.8339, 0.0551], ["Si", 0.5004, 0.334, 0.0547], ["Si", 0.6662, 0.6661, 0.0552], ["Si", 0.8331, 0.9996, 0.0556], ["Si", 0.6672, 0.1667, 0.055], ["Si", 0.8336, 0.5011, 0.0547], ["Si", 0.9998, 0.833, 0.0556], ["Si", 0.0, 0.3341, 0.0547], ["C", 0.1667, 0.5, 0.0691], ["C", 0.3333, 0.8333, 0.0691], ["C", 0.1667, 1.0, 0.0691], ["C", 0.3333, 0.3333, 0.0691], ["C", 0.5, 0.6667, 0.0691], ["C", 0.5, 0.1667, 0.0691], ["C", 0.6667, 0.5, 0.0691], ["C", 0.8333, 0.8333, 0.0691], ["C", 0.6667, 1.0, 0.0691], ["C", 0.8333, 0.3333, 0.0691], ["C", 0.0, 0.6667, 0.0691], ["C", 0.0, 0.1667, 0.0691], ["Si", 0.1667, 0.5, 0.1107], ["Si", 0.3333, 0.8333, 0.1107], ["Si", 0.1667, 1.0, 0.1107], ["Si", 0.3333, 0.3333, 0.1107], ["Si", 0.5, 0.6667, 0.1107], ["Si", 0.5, 0.1667, 0.1107], ["Si", 0.6667, 0.5, 0.1107], ["Si", 0.8333, 0.8333, 0.1107], ["Si", 0.6667, 1.0, 0.1107], ["Si", 0.8333, 0.3333, 0.1107], ["Si", 0.0, 0.6667, 0.1107], ["Si", 0.0, 0.1667, 0.1107], ["C", 0.1667, 0.6667, 0.1246], ["C", 0.3333, 0.0, 0.1246], ["C", 0.1667, 0.1667, 0.1246], ["C", 0.3333, 0.5, 0.1246], ["C", 0.5, 0.8333, 0.1246], ["C", 0.5, 0.3333, 0.1246], ["C", 0.6667, 0.6667, 0.1246], ["C", 0.8333, 0.0, 0.1246], ["C", 0.6667, 0.1667, 0.1246], ["C", 0.8333, 0.5, 0.1246], ["C", 0.0, 0.8333, 0.1246], ["C", 0.0, 0.3333, 0.1246], ["Si", 0.1667, 0.6667, 0.1661], ["Si", 0.3333, 0.0, 0.1661], ["Si", 0.1667, 0.1667, 0.1661], ["Si", 0.3333, 0.5, 0.1661], ["Si", 0.5, 0.8333, 0.1661], ["Si", 0.5, 0.3333, 0.1661], ["Si", 0.6667, 0.6667, 0.1661], ["Si", 0.8333, 0.0, 0.1661], ["Si", 0.6667, 0.1667, 0.1661], ["Si", 0.8333, 0.5, 0.1661], ["Si", 0.0, 0.8333, 0.1661], ["Si", 0.0, 0.3333, 0.1661], ["C", 1.0, 0.5, 0.1798], ["C", 0.1667, 0.8333, 0.1798], ["C", 0.0, 0.0, 0.1798], ["C", 0.1667, 0.3333, 0.1798], ["C", 0.3333, 0.6667, 0.1798], ["C", 0.3333, 0.1667, 0.1798], ["C", 0.5, 0.5, 0.1798], ["C", 0.6667, 0.8333, 0.1798], ["C", 0.5, 1.0, 0.1798], ["C", 0.6667, 0.3333, 0.1798], ["C", 0.8333, 0.6667, 0.1798], ["C", 0.8333, 0.1667, 0.1798], ["Si", 1.0, 0.5, 0.2215], ["Si", 0.1667, 0.8333, 0.2215], ["Si", 0.0, 0.0, 0.2215], ["Si", 0.1667, 0.3333, 0.2215], ["Si", 0.3333, 0.6667, 0.2215], ["Si", 0.3333, 0.1667, 0.2215], ["Si", 0.5, 0.5, 0.2215], ["Si", 0.6667, 0.8333, 0.2215], ["Si", 0.5, 1.0, 0.2215], ["Si", 0.6667, 0.3333, 0.2215], ["Si", 0.8333, 0.6667, 0.2215], ["Si", 0.8333, 0.1667, 0.2215], ["C", 0.1667, 0.6667, 0.2353], ["C", 0.3333, 0.0, 0.2353], ["C", 0.1667, 0.1667, 0.2353], ["C", 0.3333, 0.5, 0.2353], ["C", 0.5, 0.8333, 0.2353], ["C", 0.5, 0.3333, 0.2353], ["C", 0.6667, 0.6667, 0.2353], ["C", 0.8333, 0.0, 0.2353], ["C", 0.6667, 0.1667, 0.2353], ["C", 0.8333, 0.5, 0.2353], ["C", 0.0, 0.8333, 0.2353], ["C", 0.0, 0.3333, 0.2353], ["H", 0.1667, 0.6667, 0.2589], ["H", 0.3333, 0.0, 0.2589], ["H", 0.1667, 0.1667, 0.2589], ["H", 0.3333, 0.5, 0.2589], ["H", 0.5, 0.8333, 0.2589], ["H", 0.5, 0.3333, 0.2589], ["H", 0.6667, 0.6667, 0.2589], ["H", 0.8333, 0.0, 0.2589], ["H", 0.6667, 0.1667, 0.2589], ["H", 0.8333, 0.5, 0.2589], ["H", 0.0, 0.8333, 0.2589], ["H", 0.0, 0.3333, 0.2589], ["O", 0.7965, 0.5505, 0.8459], ["O", 0.555, 0.8241, 0.7234], ["Ho", 0.2546, 0.0318, 0.6726], ["O", 0.5527, 0.7026, 0.9065], ["Ho", 0.1296, 0.4073, 0.7861], ["O", 0.0109, 0.1545, 0.7933], ["O", 0.5081, 0.0144, 0.9625], ["O", 0.4695, 0.2877, 0.7408], ["O", 0.6277, 0.384, 0.6863], ["O", 0.0638, 0.4996, 0.8239], ["Ho", 0.4739, 0.3467, 0.7981], ["Ho", 0.8501, 0.0264, 0.7476], ["O", 0.3015, 0.6221, 0.7635], ["O", 0.5471, 0.202, 0.9043], ["Ho", 0.8621, 0.0056, 0.8281], ["O", 0.2165, 0.037, 0.8809], ["O", 0.4578, 0.2355, 0.8431], ["Ho", 0.073, 0.8109, 0.7421], ["O", 0.5067, 0.4997, 0.6382], ["Ho", 0.3851, 0.8291, 0.794], ["O", 0.0332, 0.0285, 0.9675], ["O", 0.6327, 0.5525, 0.778], ["Ge", 0.393, 0.6607, 0.7292], ["O", 0.0668, 0.8276, 0.6941], ["O", 0.9507, 0.7264, 0.787], ["O", 0.3543, 0.1742, 0.6378], ["Ho", 0.7237, 0.1886, 0.9306], ["O", 0.6579, 0.0425, 0.7716], ["O", 0.9602, 0.3028, 0.7523], ["Ge", 0.5949, 0.8683, 0.8892], ["O", 0.7307, 0.2243, 0.7154], ["Ge", 0.9018, 0.376, 0.7244], ["Ho", 0.7273, 0.6759, 0.8722], ["O", 0.259, 0.3112, 0.764], ["Ge", 0.3682, 0.5471, 0.8457], ["O", 0.9866, 0.5012, 0.9627], ["O", 0.15, 0.8286, 0.9637], ["Ho", 0.6855, 0.3473, 0.8685], ["Ho", 0.9474, 0.6297, 0.93], ["O", 0.8209, 0.7598, 0.7386], ["Ho", 0.3514, 0.5424, 0.9285], ["O", 0.4268, 0.5107, 0.7225], ["Ho", 0.4961, 0.8338, 0.6711], ["O", 0.0407, 0.1435, 0.8613], ["O", 0.489, 0.5041, 0.9628], ["Ho", 0.0128, 0.3488, 0.8608], ["O", 0.2379, 0.8472, 0.8246], ["O", 0.673, 0.3643, 0.6351], ["O", 0.8957, 0.5353, 0.732], ["Ge", 0.1776, 0.1847, 0.9438], ["O", 0.4463, 0.8928, 0.8901], ["O", 0.411, 0.7025, 0.8286], ["O", 0.5024, 0.5067, 0.8576], ["Ho", 0.0145, 0.6824, 0.8289], ["Ho", 0.5371, 0.3603, 0.9338], ["Ge", 0.0307, 0.9807, 0.8818], ["O", 0.9106, 0.8249, 0.9046], ["O", 0.6474, 0.8245, 0.9664], ["Ho", 0.8333, 0.9159, 0.9403], ["O", 0.8374, 0.6979, 0.9639], ["O", 0.8348, 0.1814, 0.6416], ["O", 0.2226, 0.2118, 0.6995], ["Ho", 0.6567, 0.2053, 0.6677], ["O", 0.1704, 0.3403, 0.6384], ["O", 0.95, 0.8665, 0.849], ["Ho", 0.8662, 0.8465, 0.6756], ["O", 0.3089, 0.9157, 0.7569], ["Ho", 0.1169, 0.6417, 0.6701], ["O", 0.6753, 0.3288, 0.964], ["Ho", 0.0274, 0.2253, 0.6724], ["O", 0.8421, 0.1474, 0.9644], ["O", 0.8222, 0.6564, 0.6393], ["O", 0.0482, 0.0997, 0.9158], ["Ho", 0.3752, 0.998, 0.8566], ["Ge", 0.1582, 0.1148, 0.7841], ["O", 0.3285, 0.6798, 0.962], ["O", 0.8147, 0.2053, 0.8292], ["O", 0.6719, 0.8377, 0.6421], ["Ge", 0.6537, 0.5087, 0.6575], ["O", 0.3189, 0.3187, 0.9171], ["Ge", 0.6728, 0.149, 0.8029], ["O", 0.0118, 0.4086, 0.6934], ["O", 0.2796, 0.387, 0.8227], ["O", 0.2954, 0.6801, 0.7001], ["O", 0.3232, 0.1725, 0.963], ["O", 0.6809, 0.6402, 0.6859], ["Ho", 0.3175, 0.8587, 0.9331], ["O", 0.9897, 0.5023, 0.6371], ["O", 0.5194, 0.0063, 0.6392], ["O", 0.5326, 0.0144, 0.824], ["Ho", 0.6705, 0.5202, 0.7257], ["O", 0.715, 0.5095, 0.9052], ["O", 0.1796, 0.8413, 0.6401], ["Ho", 0.5134, 0.0953, 0.7388], ["O", 0.7719, 0.8654, 0.7898], ["O", 0.4503, 0.0354, 0.6927], ["Ge", 0.7894, 0.7228, 0.7768], ["O", 0.6203, 0.2651, 0.7877], ["O", 0.1751, 0.3321, 0.9632], ["Ge", 0.3284, 0.3181, 0.7281], ["O", 0.1432, 0.7097, 0.9067], ["O", 0.016, 0.0139, 0.6423], ["O", 0.2489, 0.4753, 0.8774], ["O", 0.0633, 0.0103, 0.7524], ["O", 0.7311, 0.0067, 0.9102], ["O", 0.8806, 0.0294, 0.7001], ["Ho", 0.2962, 0.2702, 0.8677], ["O", 0.687, 0.8619, 0.8582], ["O", 0.3271, 0.6822, 0.6406], ["O", 0.8612, 0.3382, 0.8928]]}, "structure_after_r2scan": {"lattice_angstrom": [[9.228, 5.328, 0.0], [-9.228, 5.328, 0.0], [0.0, 0.0, 45.475]], "sites_fractional": [["Si", 0.999, 0.4995, 0.602], ["Si", 0.1703, 0.8339, 0.6043], ["Si", 0.0037, 0.0024, 0.6063], ["Si", 0.1682, 0.3349, 0.604], ["Si", 0.3313, 0.6682, 0.6046], ["Si", 0.3383, 0.1684, 0.6034], ["Si", 0.4993, 0.4992, 0.6022], ["Si", 0.6676, 0.8334, 0.6063], ["Si", 0.5035, 1.0, 0.6034], ["Si", 0.6682, 0.3379, 0.5997], ["Si", 0.8329, 0.6644, 0.603], ["Si", 0.8349, 0.17, 0.6054], ["C", 0.166, 0.6665, 0.5887], ["C", 0.3346, 0.9981, 0.589], ["C", 0.1671, 0.1648, 0.5897], ["C", 0.3327, 0.5012, 0.5896], ["C", 0.5004, 0.8311, 0.5897], ["C", 0.4985, 0.3331, 0.5874], ["C", 0.6665, 0.6674, 0.5893], ["C", 0.8341, 0.9999, 0.5914], ["C", 0.6678, 0.1674, 0.5891], ["C", 0.834, 0.5019, 0.587], ["C", 0.0003, 0.8334, 0.5907], ["C", 0.9989, 0.3311, 0.5888], ["Si", 0.1674, 0.6674, 0.5476], ["Si", 0.334, 1.0, 0.5478], ["Si", 0.1667, 0.1665, 0.5482], ["Si", 0.3335, 0.5009, 0.5479], ["Si", 0.5006, 0.8331, 0.5481], ["Si", 0.4995, 0.3335, 0.5468], ["Si", 0.6672, 0.6678, 0.5478], ["Si", 0.8341, 0.0005, 0.5489], ["Si", 0.6676, 0.1669, 0.5476], ["Si", 0.8343, 0.5013, 0.5466], ["Si", 0.0005, 0.834, 0.5484], ["Si", 0.0, 0.3329, 0.5477], ["C", 0.1667, 0.5, 0.5335], ["C", 0.3333, 0.8333, 0.5335], ["C", 0.1667, 1.0, 0.5335], ["C", 0.3333, 0.3333, 0.5335], ["C", 0.5, 0.6667, 0.5335], ["C", 0.5, 0.1667, 0.5335], ["C", 0.6667, 0.5, 0.5335], ["C", 0.8333, 0.8333, 0.5335], ["C", 0.6667, 1.0, 0.5335], ["C", 0.8333, 0.3333, 0.5335], ["C", 0.0, 0.6667, 0.5335], ["C", 0.0, 0.1667, 0.5335], ["Si", 0.1667, 0.5, 0.4919], ["Si", 0.3333, 0.8333, 0.4919], ["Si", 0.1667, 1.0, 0.4919], ["Si", 0.3333, 0.3333, 0.4919], ["Si", 0.5, 0.6667, 0.4919], ["Si", 0.5, 0.1667, 0.4919], ["Si", 0.6667, 0.5, 0.4919], ["Si", 0.8333, 0.8333, 0.4919], ["Si", 0.6667, 1.0, 0.4919], ["Si", 0.8333, 0.3333, 0.4919], ["Si", 0.0, 0.6667, 0.4919], ["Si", 0.0, 0.1667, 0.4919], ["C", 0.1667, 0.6667, 0.478], ["C", 0.3333, 0.0, 0.478], ["C", 0.1667, 0.1667, 0.478], ["C", 0.3333, 0.5, 0.478], ["C", 0.5, 0.8333, 0.478], ["C", 0.5, 0.3333, 0.478], ["C", 0.6667, 0.6667, 0.478], ["C", 0.8333, 0.0, 0.478], ["C", 0.6667, 0.1667, 0.478], ["C", 0.8333, 0.5, 0.478], ["C", 0.0, 0.8333, 0.478], ["C", 0.0, 0.3333, 0.478], ["Si", 0.1667, 0.6667, 0.4365], ["Si", 0.3333, 0.0, 0.4365], ["Si", 0.1667, 0.1667, 0.4365], ["Si", 0.3333, 0.5, 0.4365], ["Si", 0.5, 0.8333, 0.4365], ["Si", 0.5, 0.3333, 0.4365], ["Si", 0.6667, 0.6667, 0.4365], ["Si", 0.8333, 0.0, 0.4365], ["Si", 0.6667, 0.1667, 0.4365], ["Si", 0.8333, 0.5, 0.4365], ["Si", 0.0, 0.8333, 0.4365], ["Si", 0.0, 0.3333, 0.4365], ["C", 1.0, 0.5, 0.4228], ["C", 0.1667, 0.8333, 0.4228], ["C", 0.0, 0.0, 0.4228], ["C", 0.1667, 0.3333, 0.4228], ["C", 0.3333, 0.6667, 0.4228], ["C", 0.3333, 0.1667, 0.4228], ["C", 0.5, 0.5, 0.4228], ["C", 0.6667, 0.8333, 0.4228], ["C", 0.5, 1.0, 0.4228], ["C", 0.6667, 0.3333, 0.4228], ["C", 0.8333, 0.6667, 0.4228], ["C", 0.8333, 0.1667, 0.4228], ["Si", 1.0, 0.5, 0.3812], ["Si", 0.1667, 0.8333, 0.3812], ["Si", 0.0, 0.0, 0.3812], ["Si", 0.1667, 0.3333, 0.3812], ["Si", 0.3333, 0.6667, 0.3812], ["Si", 0.3333, 0.1667, 0.3812], ["Si", 0.5, 0.5, 0.3812], ["Si", 0.6667, 0.8333, 0.3812], ["Si", 0.5, 1.0, 0.3812], ["Si", 0.6667, 0.3333, 0.3812], ["Si", 0.8333, 0.6667, 0.3812], ["Si", 0.8333, 0.1667, 0.3812], ["C", 0.1667, 0.6667, 0.3673], ["C", 0.3333, 0.0, 0.3673], ["C", 0.1667, 0.1667, 0.3673], ["C", 0.3333, 0.5, 0.3673], ["C", 0.5, 0.8333, 0.3673], ["C", 0.5, 0.3333, 0.3673], ["C", 0.6667, 0.6667, 0.3673], ["C", 0.8333, 0.0, 0.3673], ["C", 0.6667, 0.1667, 0.3673], ["C", 0.8333, 0.5, 0.3673], ["C", 0.0, 0.8333, 0.3673], ["C", 0.0, 0.3333, 0.3673], ["H", 0.1667, 0.6667, 0.3438], ["H", 0.3333, 0.0, 0.3438], ["H", 0.1667, 0.1667, 0.3438], ["H", 0.3333, 0.5, 0.3438], ["H", 0.5, 0.8333, 0.3438], ["H", 0.5, 0.3333, 0.3438], ["H", 0.6667, 0.6667, 0.3438], ["H", 0.8333, 0.0, 0.3438], ["H", 0.6667, 0.1667, 0.3438], ["H", 0.8333, 0.5, 0.3438], ["H", 0.0, 0.8333, 0.3438], ["H", 0.0, 0.3333, 0.3438], ["Si", 0.9982, 0.5002, 0.9977], ["Si", 0.162, 0.8314, 0.9992], ["Si", 0.0057, 0.0035, 0.0031], ["Si", 0.1662, 0.3333, 0.9996], ["Si", 0.3312, 0.6695, 0.998], ["Si", 0.3322, 0.1652, 0.0002], ["Si", 0.4985, 0.5018, 0.9984], ["Si", 0.661, 0.8302, 0.0006], ["Si", 0.5022, 0.0015, 0.9983], ["Si", 0.6719, 0.3325, 0.9995], ["Si", 0.8321, 0.6721, 0.9991], ["Si", 0.8363, 0.1616, 0.9994], ["C", 0.1645, 0.6655, 0.013], ["C", 0.3324, 0.9989, 0.0128], ["C", 0.1706, 0.1711, 0.015], ["C", 0.3317, 0.5017, 0.0124], ["C", 0.4956, 0.8332, 0.0137], ["C", 0.5011, 0.3331, 0.0122], ["C", 0.663, 0.6637, 0.014], ["C", 0.8332, 0.996, 0.0146], ["C", 0.669, 0.165, 0.0134], ["C", 0.8331, 0.5026, 0.013], ["C", 0.9994, 0.8334, 0.0147], ["C", 0.9998, 0.333, 0.0127], ["Si", 0.1666, 0.6666, 0.0545], ["Si", 0.3336, 0.9997, 0.0547], ["Si", 0.168, 0.1682, 0.0559], ["Si", 0.3332, 0.501, 0.0546], ["Si", 0.4989, 0.8335, 0.0549], ["Si", 0.5007, 0.3338, 0.0546], ["Si", 0.6662, 0.666, 0.0551], ["Si", 0.8332, 0.9993, 0.0555], ["Si", 0.6673, 0.1663, 0.0548], ["Si", 0.8338, 0.501, 0.0546], ["Si", 0.9999, 0.8329, 0.0555], ["Si", 0.0003, 0.3339, 0.0546], ["C", 0.1667, 0.5, 0.0691], ["C", 0.3333, 0.8333, 0.0691], ["C", 0.1667, 1.0, 0.0691], ["C", 0.3333, 0.3333, 0.0691], ["C", 0.5, 0.6667, 0.0691], ["C", 0.5, 0.1667, 0.0691], ["C", 0.6667, 0.5, 0.0691], ["C", 0.8333, 0.8333, 0.0691], ["C", 0.6667, 1.0, 0.0691], ["C", 0.8333, 0.3333, 0.0691], ["C", 0.0, 0.6667, 0.0691], ["C", 0.0, 0.1667, 0.0691], ["Si", 0.1667, 0.5, 0.1107], ["Si", 0.3333, 0.8333, 0.1107], ["Si", 0.1667, 1.0, 0.1107], ["Si", 0.3333, 0.3333, 0.1107], ["Si", 0.5, 0.6667, 0.1107], ["Si", 0.5, 0.1667, 0.1107], ["Si", 0.6667, 0.5, 0.1107], ["Si", 0.8333, 0.8333, 0.1107], ["Si", 0.6667, 1.0, 0.1107], ["Si", 0.8333, 0.3333, 0.1107], ["Si", 0.0, 0.6667, 0.1107], ["Si", 0.0, 0.1667, 0.1107], ["C", 0.1667, 0.6667, 0.1246], ["C", 0.3333, 0.0, 0.1246], ["C", 0.1667, 0.1667, 0.1246], ["C", 0.3333, 0.5, 0.1246], ["C", 0.5, 0.8333, 0.1246], ["C", 0.5, 0.3333, 0.1246], ["C", 0.6667, 0.6667, 0.1246], ["C", 0.8333, 0.0, 0.1246], ["C", 0.6667, 0.1667, 0.1246], ["C", 0.8333, 0.5, 0.1246], ["C", 0.0, 0.8333, 0.1246], ["C", 0.0, 0.3333, 0.1246], ["Si", 0.1667, 0.6667, 0.1661], ["Si", 0.3333, 0.0, 0.1661], ["Si", 0.1667, 0.1667, 0.1661], ["Si", 0.3333, 0.5, 0.1661], ["Si", 0.5, 0.8333, 0.1661], ["Si", 0.5, 0.3333, 0.1661], ["Si", 0.6667, 0.6667, 0.1661], ["Si", 0.8333, 0.0, 0.1661], ["Si", 0.6667, 0.1667, 0.1661], ["Si", 0.8333, 0.5, 0.1661], ["Si", 0.0, 0.8333, 0.1661], ["Si", 0.0, 0.3333, 0.1661], ["C", 1.0, 0.5, 0.1798], ["C", 0.1667, 0.8333, 0.1798], ["C", 0.0, 0.0, 0.1798], ["C", 0.1667, 0.3333, 0.1798], ["C", 0.3333, 0.6667, 0.1798], ["C", 0.3333, 0.1667, 0.1798], ["C", 0.5, 0.5, 0.1798], ["C", 0.6667, 0.8333, 0.1798], ["C", 0.5, 1.0, 0.1798], ["C", 0.6667, 0.3333, 0.1798], ["C", 0.8333, 0.6667, 0.1798], ["C", 0.8333, 0.1667, 0.1798], ["Si", 1.0, 0.5, 0.2215], ["Si", 0.1667, 0.8333, 0.2215], ["Si", 0.0, 0.0, 0.2215], ["Si", 0.1667, 0.3333, 0.2215], ["Si", 0.3333, 0.6667, 0.2215], ["Si", 0.3333, 0.1667, 0.2215], ["Si", 0.5, 0.5, 0.2215], ["Si", 0.6667, 0.8333, 0.2215], ["Si", 0.5, 1.0, 0.2215], ["Si", 0.6667, 0.3333, 0.2215], ["Si", 0.8333, 0.6667, 0.2215], ["Si", 0.8333, 0.1667, 0.2215], ["C", 0.1667, 0.6667, 0.2353], ["C", 0.3333, 0.0, 0.2353], ["C", 0.1667, 0.1667, 0.2353], ["C", 0.3333, 0.5, 0.2353], ["C", 0.5, 0.8333, 0.2353], ["C", 0.5, 0.3333, 0.2353], ["C", 0.6667, 0.6667, 0.2353], ["C", 0.8333, 0.0, 0.2353], ["C", 0.6667, 0.1667, 0.2353], ["C", 0.8333, 0.5, 0.2353], ["C", 0.0, 0.8333, 0.2353], ["C", 0.0, 0.3333, 0.2353], ["H", 0.1667, 0.6667, 0.2589], ["H", 0.3333, 0.0, 0.2589], ["H", 0.1667, 0.1667, 0.2589], ["H", 0.3333, 0.5, 0.2589], ["H", 0.5, 0.8333, 0.2589], ["H", 0.5, 0.3333, 0.2589], ["H", 0.6667, 0.6667, 0.2589], ["H", 0.8333, 0.0, 0.2589], ["H", 0.6667, 0.1667, 0.2589], ["H", 0.8333, 0.5, 0.2589], ["H", 0.0, 0.8333, 0.2589], ["H", 0.0, 0.3333, 0.2589], ["O", 0.7318, 0.496, 0.8402], ["O", 0.534, 0.7943, 0.7217], ["Ho", 0.2471, 0.0183, 0.673], ["O", 0.5313, 0.6688, 0.9044], ["Ho", 0.1093, 0.3768, 0.7864], ["O", 0.991, 0.1274, 0.7927], ["O", 0.5039, 0.0055, 0.9623], ["O", 0.4529, 0.2546, 0.7362], ["O", 0.6141, 0.3658, 0.6851], ["O", 0.0192, 0.4563, 0.8235], ["Ho", 0.5375, 0.3742, 0.8118], ["Ho", 0.8479, 0.0206, 0.7482], ["O", 0.275, 0.5894, 0.7616], ["O", 0.5356, 0.1814, 0.9082], ["Ho", 0.8408, 0.9673, 0.8265], ["O", 0.192, 0.9996, 0.8771], ["O", 0.4455, 0.2023, 0.8485], ["Ho", 0.058, 0.7899, 0.7415], ["O", 0.5023, 0.4912, 0.6379], ["Ho", 0.3477, 0.7903, 0.7925], ["O", 0.03, 0.0226, 0.9674], ["O", 0.6222, 0.5317, 0.7757], ["Ge", 0.3736, 0.6299, 0.7281], ["O", 0.0579, 0.8106, 0.6934], ["O", 0.9322, 0.6985, 0.7855], ["O", 0.3491, 0.163, 0.6383], ["Ho", 0.7071, 0.1594, 0.9322], ["O", 0.6483, 0.0272, 0.7693], ["O", 0.9481, 0.2798, 0.7508], ["Ge", 0.5819, 0.8419, 0.8892], ["O", 0.7138, 0.2058, 0.7147], ["Ge", 0.8869, 0.355, 0.7237], ["Ho", 0.6968, 0.6408, 0.8717], ["O", 0.2309, 0.2787, 0.7627], ["Ge", 0.3278, 0.5109, 0.8469], ["O", 0.9906, 0.5002, 0.9623], ["O", 0.1498, 0.8244, 0.9635], ["Ho", 0.6681, 0.3113, 0.8725], ["Ho", 0.9421, 0.6215, 0.931], ["O", 0.8112, 0.7352, 0.7358], ["Ho", 0.3355, 0.5189, 0.9292], ["O", 0.4107, 0.4823, 0.7219], ["Ho", 0.4852, 0.8197, 0.672], ["O", 0.0105, 0.095, 0.8604], ["O", 0.4853, 0.4959, 0.9623], ["Ho", 0.9893, 0.3039, 0.8588], ["O", 0.2009, 0.7983, 0.8238], ["O", 0.6714, 0.3555, 0.6351], ["O", 0.8793, 0.513, 0.731], ["Ge", 0.1741, 0.1719, 0.9437], ["O", 0.4355, 0.8712, 0.8893], ["O", 0.3703, 0.6557, 0.8257], ["O", 0.4717, 0.4738, 0.8534], ["Ho", 0.9765, 0.6402, 0.8272], ["Ho", 0.5323, 0.3481, 0.9351], ["Ge", 0.007, 0.9406, 0.8797], ["O", 0.8839, 0.7992, 0.9037], ["O", 0.6485, 0.8217, 0.9658], ["Ho", 0.8348, 0.9053, 0.9403], ["O", 0.8356, 0.6944, 0.9635], ["O", 0.8298, 0.1746, 0.6414], ["O", 0.2058, 0.1891, 0.6983], ["Ho", 0.648, 0.1918, 0.6678], ["O", 0.162, 0.3302, 0.6388], ["O", 0.9168, 0.813, 0.8481], ["Ho", 0.8589, 0.8322, 0.6776], ["O", 0.2908, 0.8869, 0.7551], ["Ho", 0.107, 0.6313, 0.6705], ["O", 0.6777, 0.3233, 0.9636], ["Ho", 0.0174, 0.2093, 0.6726], ["O", 0.8422, 0.1417, 0.9643], ["O", 0.8169, 0.6489, 0.6393], ["O", 0.053, 0.0819, 0.9146], ["Ho", 0.3456, 0.953, 0.855], ["Ge", 0.1476, 0.0958, 0.784], ["O", 0.3253, 0.6714, 0.9612], ["O", 0.7873, 0.1502, 0.8297], ["O", 0.6634, 0.8284, 0.6423], ["Ge", 0.6478, 0.4972, 0.6574], ["O", 0.317, 0.3036, 0.9165], ["Ge", 0.6522, 0.1141, 0.8028], ["O", 0.9937, 0.3892, 0.692], ["O", 0.2146, 0.341, 0.8283], ["O", 0.2806, 0.6509, 0.6982], ["O", 0.322, 0.1661, 0.9631], ["O", 0.6739, 0.6243, 0.6859], ["Ho", 0.3125, 0.8442, 0.9335], ["O", 0.9863, 0.4972, 0.6367], ["O", 0.5161, 0.9983, 0.639], ["O", 0.4957, 0.9772, 0.82], ["Ho", 0.6521, 0.4934, 0.725], ["O", 0.707, 0.4877, 0.9037], ["O", 0.175, 0.8339, 0.6401], ["Ho", 0.4964, 0.0698, 0.7381], ["O", 0.7567, 0.8436, 0.7867], ["O", 0.4388, 0.0101, 0.6919], ["Ge", 0.7763, 0.7029, 0.7737], ["O", 0.6237, 0.2531, 0.7918], ["O", 0.1731, 0.3237, 0.9624], ["Ge", 0.3114, 0.2894, 0.7282], ["O", 0.1327, 0.7126, 0.9064], ["O", 0.0068, 0.0019, 0.6428], ["O", 0.2227, 0.4504, 0.8803], ["O", 0.0499, 0.9849, 0.7524], ["O", 0.7173, 0.9788, 0.9105], ["O", 0.8699, 0.0158, 0.7004], ["Ho", 0.2717, 0.2335, 0.869], ["O", 0.6646, 0.8294, 0.8572], ["O", 0.3211, 0.677, 0.6402], ["O", 0.8437, 0.2975, 0.8919]]}, "definitions": "The barrier for holes is the channel's valence edge less the insulator's, and that for electrons is the insulator's conduction edge less the channel's. By our own rule, the glass's valence edge passes over one filled level for every 20 anions, which in oxides usually puts it 0.2 to 0.7 eV under the highest, and with nitrogen can put it further. Its conduction edge passes over up to as many empty levels that are spread over fewer than ten atoms.", "notes_on_the_results": {"why_null": "Most of this design's stacks have no gap, so charge can cross their interfaces and pin the line-up. The mean barriers are left null, as are those of each stack with no gap."}, "run_times": ["r²SCAN and HSE06 on the channel's crystal in our DFT code (8 atoms): 8 s on 16 vCPUs (Intel Xeon).", "melt, quench and vibrations of the glass with PET-MAD, 6 runs (106 atoms): 1,699 to 2,194 s each on 4 vCPUs (AMD EPYC).", "r²SCAN relaxation of the glass in our DFT code, 6 runs (106 atoms): 118 to 407 s each on 16 vCPUs (AMD EPYC, Intel Xeon).", "levels of the glass in our DFT code, once with HSE06 and twice with dielectric-dependent PBE0, 6 runs (106 atoms): 286 to 583 s each on 16 vCPUs (AMD EPYC, Intel Xeon).", "melt and quench of the insulator on the channel with PET-MAD, 10 runs (278 atoms): 779 to 1,866 s each on 16 vCPUs (AMD EPYC, Intel Xeon).", "r²SCAN relaxation of the stack in our DFT code, 10 runs (374 atoms): 224 to 546 s each on 16 vCPUs (AMD EPYC, Intel Xeon)."]}